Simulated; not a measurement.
{"formula": "Sr2CoPdO5", "space_group": "Cmc2_1", "property": "orbital make-up of the electronic states", "method": {"name": "r²SCAN+U (U = 2.3 eV on Co), with Löwdin's projections of the states", "program": "our DFT code", "known_error": "In our tests on eleven compounds of Cr to Ni, VASP's U, which acts on other orbitals than our DFT code's, gave the d states 1 to 9 points more of the valence edge, in one made the lowest empty state another band's, and moved the d states' centre up by up to 0.4 eV and the anion's p down by up to 0.6 in the five where those were compared, while another choice of orbitals often changes a share by 10 to 60% of itself."}, "notes": ["Our DFT code projects the states on free atoms' orbitals, made orthogonal by Löwdin's method, and our own script averages over energy, so counts and shares are approximate.", "A shell's centre is the mean energy of the middle 80% of its filled states, over all its element's atoms, and its marks are the means around their 10% and 90% points. Its count includes its share of the bonds, so a formally empty shell has one too.", "What a shell has below the lowest energy that is counted, as in the 2s bands of N, O and F, is left out, so its count can be short.", "Energies are from the valence-band top, and states are counted down to −12 eV. A shell may have gaps between its marks, so its centre is a mean and needn't be a level. Weight in a distant band can pull a mark far out, and the centre too.", "The U lowers the filled states of the shell that it acts on and raises the empty ones, so these figures depend on its size.", "The shares of the highest filled and the lowest empty state are means over any states that are degenerate with them. Those within 0.3 eV can differ, since a flatter band nearby can outweigh that state.", "The rest of the states lies in shells that aren't named, such as most elements' outer s, or in no orbital, as between the atoms. Most metals' empty p shells aren't projected on, so their neighbours' counts and shares take in part of that weight.", "The empty d shell of Sr is projected on for the shares, and not for the counts.", "The d shell of Sr is wide enough to take in part of the neighbours' states, so its weight in the filled states can be too high.", "The remaining notes are on the crystal's structure and ground state.", "In our tests on oxides, the gap in r²SCAN with a U missed measured ones by 0.5 eV on average, and was about as often too wide as too narrow.", "r²SCAN+U can choose the wrong magnetic order, or give one to a crystal that really has none."], "caution": "The crystal's structure or ground state is in some doubt; see the notes after the results.", "structure": {"cell": {"a": 3.278, "b": 14.107, "c": 10.098}, "sites": [["Sr", "4a", 0, 0.1084, 0], ["Sr", "4a", 0, 0.1309, 0.3896], ["Co", "4a", 0, 0.4683, 0.2247], ["Pd", "4a", 0, 0.2157, 0.6747], ["O", "4a", 0, 0.0722, 0.646], ["O", "4a", 0, 0.2791, 0.0493], ["O", "4a", 0, 0.3012, 0.299], ["O", "4a", 0, 0.3632, 0.6909], ["O", "4a", 0, 0.5002, 0.4056]], "relaxed_in": "r²SCAN+U (U = 2.3 eV on Co)", "starting_structure": "a calculated one from the Alexandria database"}, "values": {"filled_shells": {"Co 3d": {"electrons_per_atom": 7.2, "centre_eV": -2.69, "lower_mark_eV": -5.4, "upper_mark_eV": -0.3}, "Pd 4d": {"electrons_per_atom": 8.0, "centre_eV": -4.11, "lower_mark_eV": -6.1, "upper_mark_eV": -1.3}, "O 2p": {"electrons_per_atom": 5.1, "centre_eV": -2.79, "lower_mark_eV": -5.6, "upper_mark_eV": -0.8}}, "shares_within_0.3_eV_of_the_valence_band_top_percent": {"Co 3d": 51, "O 2p": 41, "Pd 4d": 3, "Sr 4d": 3, "the rest": 2}, "shares_within_0.3_eV_of_the_conduction_band_bottom_percent": {"O 2p": 45, "Pd 4d": 42, "Sr 4d": 4, "the rest": 8}, "shares_of_the_highest_filled_state_percent": {"O 2p": 52, "Co 3d": 39, "Pd 4d": 4, "Sr 4d": 2, "the rest": 2}, "shares_of_the_lowest_empty_state_percent": {"Pd 4d": 44, "O 2p": 39, "Sr 4d": 6, "the rest": 10}}, "ground_state": {"method": "r²SCAN+U", "program": "our DFT code", "energy_above_hull_meV_per_atom": 94, "magnetic_order": "antiferromagnetic"}, "notes_on_the_results": {"notes": ["The remaining notes are on the crystal's structure and ground state.", "The electrons with a U may settle in several states, and this is the lowest that a search found in this cell."]}, "run_times": {"this_property": ["Our DFT code, r²SCAN+U single point with density of states, 2 runs (36 atoms, 60 k-points, 432-point k-mesh for the density of states, spin-polarised): 5.3 to 5.5 min each on 16 vCPUs (AMD EPYC).", "Of these, the runs added for the analysis of the shells (methods run: r²SCAN+U) used 86 vCPU-minutes.", "Of these, the runs added for the analysis of the band edges (methods run: r²SCAN+U) used 88 vCPU-minutes.", "A calculation may also rest on runs that weren't added for it."]}}